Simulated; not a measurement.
{"formula": "NbI5", "space_group": "P-1", "property": "an insulator's gap by GW with its levels iterated, and r²SCAN's screening held", "method": {"name": "evGW₀, starting from the crystal as relaxed in r²SCAN+rVV10", "program": "VASP 6.6.1; our DFT code", "as_run": ["evGW₀, by VASP on top of our DFT code's G₀W₀, on the structure that r²SCAN+rVV10 relaxed in our DFT code, without spin–orbit coupling or phonons. The levels in G are iterated, while the orbitals and the screening stay r²SCAN's."], "by_quantity": ["band gap, least direct gap: evGW₀"], "in_general": "The quasiparticle levels are put back into the Green's function until they reproduce themselves, while the orbitals and the screening stay r²SCAN's. That suits s and p semiconductors, and fails where r²SCAN's bands are poor. Spin–orbit coupling and phonons are left out. On nine simple solids it missed measured gaps, with phonons' effect removed, by 0.1 eV on average and 0.4 at worst. Our DFT code calculates the first step and VASP the further cycles. Our own scripts extrapolate the first step in plane waves and k-points, add the cycles' change, and interpolate onto denser bands."}, "notes": ["evGW₀, by VASP on top of our DFT code's G₀W₀, on the structure that r²SCAN+rVV10 relaxed in our DFT code, without spin–orbit coupling or phonons. The levels in G are iterated, while the orbitals and the screening stay r²SCAN's."], "values": {"band_gap_by_evGW₀_in_eV": 1.73, "least_direct_gap_by_evGW₀_in_eV": 1.83}, "structure": {"cell": {"a": 7.031, "b": 7.623, "c": 10.353, "alpha": 108.98, "beta": 90.95, "gamma": 116.28}, "sites": [["Nb", "2i", 0.1069, 0.2231, 0.2236], ["I", "2i", 0.0759, 0.8129, 0.558], ["I", "2i", 0.1272, 0.6113, 0.85], ["I", "2i", 0.2479, 0.1897, 0.9542], ["I", "2i", 0.3167, 0.0052, 0.2507], ["I", "2i", 0.4606, 0.592, 0.3369]], "relaxed_in": "r²SCAN+rVV10", "starting_structure": "a measured one from the Crystallography Open Database"}, "notes_on_the_results": {"notes": ["Band gap by evGW₀: 1.73 eV, indirect, from Γ to a point near k = (0.33, 0.14, −0.34). The least direct gap is 1.83 eV, at Γ. Here k is in the reciprocal axes of the conventional cell.", "Between the two edge states r²SCAN gives a gap of 0.87 eV, one step of GW from it gives 1.53 and evGW₀ gives 1.73.", "One step keeps only the share Z of the correction, 0.70 at the top and 0.68 at the bottom, and iterating the levels restores part of the rest.", "Convergence: the first step is our DFT code's, extrapolated in its k-mesh and basis, with a remainder that is fitted to higher cutoffs in small cells. What the cycles add to it is VASP's, on 4 k-points with the screening cut off at 100 eV. The numerical error is about ±0.09 eV, its largest part from the first step's extrapolations.", "Spin–orbit coupling narrows r²SCAN's gap by 0.28 eV, which isn't included."], "on_the_method": {"caveats": ["The numerical error is about ±0.09 eV, its largest part from the first step's extrapolations."], "uncertainty_of_the_calculation": {"band gap": "0.09 eV"}}}, "run_times": {"this_calculation": ["Our DFT code, G₀W₀@r²SCAN quasiparticle energies with their ground state, 3 runs (12 atoms): from 22 s (2 k-points, 1,147 bands, 100 eV screening cutoff) to 36 s (2 k-points, 1,227 bands, 105 eV screening cutoff) on 4 vCPUs (AMD EPYC), summing to 89 s.", "Our DFT code, G₀W₀@r²SCAN quasiparticle energies with their ground state, 2 runs (12 atoms): 32 s (2 k-points, 2,322 bands, 165 eV screening cutoff) and 81 s (12 k-points, 1,147 bands, 100 eV screening cutoff) on 16 vCPUs.", "Our DFT code, G₀W₀@r²SCAN quasiparticle energies with their ground state (12 atoms, 2 k-points, 4,496 bands, 260 eV screening cutoff): 2.4 min on 60 vCPUs (AMD EPYC).", "Our DFT code, r²SCAN+rVV10 single point with band energies (12 atoms, 60 k-points, bands at 6 k-points): 8 s on 16 vCPUs (AMD EPYC).", "Our DFT code, r²SCAN single point (12 atoms, 24 k-points): 13 s on 4 vCPUs (AMD EPYC).", "Our DFT code, r²SCAN single point (12 atoms, 90 k-points): 9 s on 16 vCPUs (AMD EPYC).", "Our DFT code, r²SCAN single point with band energies, 4 runs (12 atoms, 60 k-points): from 9 s (bands at 15 k-points) to 19 s (bands at 190 k-points) on 16 vCPUs (AMD EPYC), summing to 49 s.", "Our DFT code, r²SCAN+SOC single point with band energies (12 atoms, 48 k-points, with a search for the band edges over many further k-points): 31 s on 16 vCPUs (AMD EPYC)."]}}